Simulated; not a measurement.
{"formula": "SrCa3O4", "space_group": "Pm-3m", "property": "point defect", "of": {"defect": "La on Ca's site"}, "method": {"name": "r²SCAN supercell at one k-point, searched from several starting structures in PBEsol, corrected for its size, and set against HSE06's band edges", "program": "VASP 6.6.1, with our DFT code for the band edges and the permittivity, and pydefect 0.10.1 for the correction"}, "notes": ["The remaining notes are on the crystal's structure and ground state.", "The gap in r²SCAN is typically 20 to 30% too narrow, by our tests."], "caution": "Some of these results are doubtful; see the notes after them.", "values": {"host_band_gap_eV": 5.03, "stable_charges": [1, 0], "further_charges_may_be_stable": true, "transition_levels": [{"charges": "+1/0", "above_valence_band_eV": null, "below_conduction_band_eV": null}], "formation_energy_with_fermi_level_at_valence_band_top_eV": {"+1": -3.74, "0": null}, "formation_energy_with_fermi_level_in_mid_gap_eV": -1.23, "growth_for_these_energies": {"favours_the_defect": "most", "chemical_potentials_from_elements_at_0_K_eV": {"La": -0.28, "Ca": -0.49}, "in_equilibrium_with": ["the phases into which the crystal would decompose, in its place", "elemental Sr", "solid CaO from the Materials Project", "solid SrO from the Materials Project", "solid La₂O₃ from the Materials Project"]}, "unpaired_electrons": {"+1": 0, "0": 1}}, "structure": {"cell": {"a": 4.901}, "sites": [["Sr", "1a", 0, 0, 0], ["Ca", "3c", 0, 0.5, 0.5], ["O", "1b", 0.5, 0.5, 0.5], ["O", "3d", 0.5, 0, 0]], "relaxed_in": "r²SCAN", "starting_structure": "a calculated one from the Materials Project"}, "ground_state": {"method": "r²SCAN", "program": "our DFT code", "energy_above_hull_meV_per_atom": 45, "magnetic_order": "none"}, "notes_on_the_results": {"notes": ["Charges from +1 to −3 were calculated, in a supercell of 64 atoms whose images lie 9.8 Å apart. There, at one mean-value k-point, away from Γ, VASP relaxed 18 defect structures with PBEsol, and then, with r²SCAN, the best at each charge that the defect held. A relaxation stops, often at its first step in the second functional, once it is predicted to gain under 4 meV more in the first or 8 meV in the second, and that gain is counted. One that runs out of steps may have up to 50 meV left. The size correction (after Kumagai and Oba) uses a static permittivity of 18.2.", "Aligned by the mean electrostatic potential, HSE06's valence-band top lies 0.77 eV below r²SCAN's, and its conduction-band bottom 0.37 eV above r²SCAN's, whose gap is 3.88 eV with the supercell's settings. Unless it is said below, a deep level stays put while those edges move, so its depth changes by that edge's shift.", "At a charge of +1, it has 6 O at 2.44 Å, where Ca had 6 O at 2.45 Å. At a charge of −2, with three unpaired electrons and 38% of the atoms' spin on one La, it has 6 O at 2.58 Å, where Ca had 6 O at 2.45 Å. At a charge of 0 the defect has the localised electron. 45% of its orbital is on one La. The La's 6 bonds to O, of 2.44 Å, lengthen by between 0.01 and 0.12 Å.", "These energies put the crystal 45 meV per atom above its competing phases of other formulas, so it is taken as level with them, which narrows the chemical potentials' range or fixes them.", "The following capture's numbers are only for information, and aren't settled, since the energy of one of its two charges isn't. At a charge of 0 the defect can capture a hole from the valence-band top, which frees 4.71 eV. The atoms then move, by 1.4 amu^½ Å in mass-weighted distance, and give 0.91 eV to phonons, so the emission peaks at 3.80 eV. Of that relaxation, 0.45 eV is the correction for the cell's size, mostly for the ions' polarisation beyond it. The motion and its forces are only those within the cell. By the forces that set off that motion, the phonons' mean energy is 54 meV, and so the Huang–Rhys factor is 17. That makes the band 0.52 eV wide at half its height in the cold, and 0.59 eV at 300 K. The two states' parabolas cross 4.0 eV up, which is the classical barrier to capture without light. Any error in HSE06's gap passes into these energies.", "Where La has a partly filled d or f shell, its levels are less sure, since r²SCAN misplaces such a shell. At a charge of −1 the extra electrons spread widely from each of the search's usual starting structures that settled in PBEsol, whose conduction band lies too low. So three distorted starting structures were relaxed again at a k-point where that band lies 1.17 eV higher. None gave a settled structure with those electrons localised in the gap. A DX centre isn't ruled out.", "These further numbers aren't settled. A state at a charge of −1 isn't counted, since this method can't put a further, loosely held electron on the same footing as the trapped first one. If it is counted, then by r²SCAN's own states, at +1, 0, −1, −2 and −3, without the trapped one, the metastable (−1/−2) lies 0.73 eV below the conduction-band bottom, and (+1/−2) lies 0.11 eV below the conduction-band bottom. A carrier in a wide orbital is counted from its band edge there, and moves with it from r²SCAN to HSE06. The energy of so spread an electron depends on the cell. At its one k-point, the perfect crystal's lowest empty level lies 0.44 eV above the conduction-band bottom.", "At a charge of 0 the electron settles on La, whose empty 4f levels r²SCAN puts too low, so that charge's energy and levels aren't settled. At a charge of −2 the electron settles on La, whose empty 4f levels r²SCAN puts too low, so that charge's energy and levels aren't settled. Whether a charge more negative than 0 is stable isn't known, since that turns on an energy that this method can't give.", "These numbers aren't settled, and are only for information. With the Fermi level at the valence-band top, the formation energy came out at 0.97 eV at a charge of 0 and 11.00 eV at −2. A localised carrier's energy is from an orbital of the distorted cell without it, and moves with its band edge from r²SCAN to HSE06. Counted from the valence-band top, the runs put the level (+1/0) at 4.71 eV and the level (0/−2) at 5.01 eV.", "O₂ is taken as no richer than at 1000 K and 1 bar, and all else is at 0 K. With the Fermi level less than 3.74 eV above the valence-band top its energy is below zero, so it would form until it had pushed the Fermi level back.", "Each charge's spin was chosen at a k-point that splits degenerate levels, and in PBEsol unless another came close there, so a higher one may be the true one. This La has its usual valence at a charge of +1, so at −2 the last electrons may be trapped on the host's atoms beside it. Only the nearest neighbours are listed, so longer bonds may be left out. HSE06 often makes so wide a gap too narrow, by a few tenths of an eV or, in the widest, by over 2 eV, so levels may lie further from one edge or both than is given, and one just inside the true gap may be missed. The edges' error also passes into the formation energies of charged states, and of those with a shallow or localised carrier."], "on_the_method": {"known_error": "Twenty donors' levels were 0.15 eV from measured ones on average, but the seven deeper than 0.1 eV were 0.4 off and the worst 1.4; formation energies were 0.5 eV off for Schottky and Frenkel pairs, nearly all in halides, and a like calculation of neutral oxygen vacancies was 0.8 eV off."}}, "run_times": {"this_property": ["Our DFT code, r²SCAN single point (8 atoms, 5×5×5 k-mesh): 4 s on 4 vCPUs (Intel Xeon 6975P-C).", "Our DFT code, HSE06 single point (8 atoms, 54 k-points): 6 s on 16 vCPUs (Intel Xeon).", "Our DFT code, r²SCAN single point with band energies (8 atoms, 256 k-points, bands at 4 k-points): 6 s on 4 vCPUs (Intel Xeon 6975P-C).", "Our DFT code, r²SCAN DFPT Γ-point phonons, permittivity and Born charges with their ground state (8 atoms, 5×5×5 k-mesh, further k-points of its own for the field's response): 37 s on 4 vCPUs (Intel Xeon Platinum 8375C).", "pydefect, finite-size charge corrections, 26 runs: 2 to 3 s each on 4 vCPUs, summing to 68 s.", "Its runs, timed or not, include those on the perfect crystal, and any on an element, but not those behind its hull of competing phases."]}}